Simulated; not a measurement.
{"formula": "ZnBeSi2N4", "space_group": "I-4", "property": "point defect", "of": {"defect": "Al on Be's site"}, "method": {"name": "DD-RSH-CAM supercell at one k-point, with the atoms held where r²SCAN left them after a search in PBEsol, and corrected for its size", "program": "VASP 6.6.1, with our DFT code for the band gap and the permittivities, and pydefect 0.10.1 for the correction", "known_error": "Seventeen donors' levels were 0.19 eV from measured ones on average, but the six deeper than 0.1 eV were 0.4 off and the worst 1.7."}, "notes": ["Charges from +1 to −1 were calculated, in a supercell of 96 atoms whose images lie 9.9 Å apart. There, at one mean-value k-point, away from Γ, VASP relaxed ten defect structures with PBEsol, and then, with r²SCAN, the best at each charge that the defect held. A relaxation stops, often at its first step in the second functional, once it is predicted to gain under 4 meV more in the first or 8 meV in the second, and that gain is counted. One that runs out of steps may have up to 50 meV left. The size correction (after Kumagai and Oba) uses a static permittivity of 8.7 to 9.1 by axis.", "Only the nearest neighbours are listed, so longer bonds may be left out.", "A shallow level's depth isn't the hybrid's own, since the model takes its mass and permittivity from the study in r²SCAN.", "The remaining notes are on the crystal's structure and ground state.", "The gap in r²SCAN is typically 20 to 30% too narrow, by our tests."], "values": {"host_band_gap_eV": 5.6, "stable_charges": [1, 0], "transition_levels": [{"charges": "+1/0", "above_valence_band_eV": 5.52, "below_conduction_band_eV": 0.07, "kind": "shallow donor"}]}, "structure": {"cell": {"a": 4.24, "c": 8.256}, "sites": [["Zn", "2a", 0, 0, 0], ["Be", "2c", 0, 0.5, 0.25], ["Si", "2b", 0, 0, 0.5], ["Si", "2d", 0, 0.5, 0.75], ["N", "8g", 0.219, 0.2311, 0.6336]], "relaxed_in": "r²SCAN", "starting_structure": "a calculated one from the Open Quantum Materials Database"}, "ground_state": {"method": "r²SCAN", "program": "our DFT code", "energy_above_hull_meV_per_atom": 51, "magnetic_order": "none"}, "notes_on_the_results": {"notes": ["VASP then ran DD-RSH-CAM on three of the defect's structures and on the perfect cell, with the atoms held. Those are the states that were stable in r²SCAN or might become so, and the hybrid hasn't tested any other charge. The valence-band top is the perfect cell's highest level, moved by r²SCAN's step from its k-point to the true top, and the gap of 5.6 eV is DD-RSH-CAM's by our DFT code. DD-RSH-CAM's share of exact exchange falls from 100% at short range to 22% at long range, which is the inverse of the crystal's electronic permittivity, and is half way between at 0.3 Å.", "As the Fermi level rises through the gap, the defect's charge goes from +1 to 0. (+1/0) is shallow: no deeper state of its electron was found, and a hydrogen-like model with a calculated band mass of 0.44 free-electron masses binds it by roughly 0.075 eV. No negative state was found to be stable in the gap (though the crossing (+1/−1) lies only 0.07 eV inside the conduction band).", "Counting from the valence-band top, the study from r²SCAN's energies, in HSE06's gap of 4.8 eV, has (+1/0) shallow, about 0.075 eV from the conduction-band bottom by a hydrogen-like model.", "At a charge of +1, it has 4 N at 1.88 Å, where Be had 4 N at 1.82 Å.", "In DD-RSH-CAM some of the charge is in a band at a charge of 0, so that state is left out.", "These further numbers aren't settled. A state at a charge of 0 isn't counted, since some of the charge is in a band. If it is counted, then by DD-RSH-CAM's own states, at +1, 0 and −1, (+1/0) lies 0.12 eV inside the conduction band. The energy of so spread an electron depends on the cell. At its one k-point, the perfect crystal's lowest empty level lies 0.84 eV above the conduction-band bottom, and the electron gains up to 0.40 eV by exchange with itself."]}, "run_times": {"this_property": ["Our DFT code, r²SCAN DFPT permittivity and Born charges with their ground state (8 atoms, 128 k-points, further k-points of its own for the field's response): 13 s on 4 vCPUs (AMD EPYC).", "Our DFT code, RPA@r²SCAN dielectric matrix at one q-point with its ground state (8 atoms, 9 k-points, 666 empty bands, 150 eV screening cutoff): 22 s on 4 vCPUs (Intel Xeon).", "Our DFT code, DD-RSH-CAM single point (8 atoms, 75 k-points): 11 s on 16 vCPUs (AMD EPYC).", "Our DFT code, DD-RSH-CAM's screened stand-in single point with band energies (8 atoms, 75 k-points, bands at 3 k-points): 25 s on 16 vCPUs (AMD EPYC).", "Our DFT code, r²SCAN single point (8 atoms, 128 k-points): 6 s on 4 vCPUs (Intel Xeon Platinum 8259CL).", "Our DFT code, HSE06 single point with band energies (8 atoms, 75 k-points, bands at 3 k-points): 19 s on 16 vCPUs (AMD EPYC).", "Our DFT code, r²SCAN single point with band energies (8 atoms, 245 k-points, bands at 4 k-points): 7 s on 4 vCPUs (AMD EPYC).", "Our DFT code, r²SCAN DFPT Γ-point phonons, permittivity and Born charges with their ground state (8 atoms, 128 k-points, further k-points of its own for the field's response): 12 s on 16 vCPUs (AMD EPYC).", "pydefect, finite-size charge corrections, 11 runs: 2 to 3 s each on 4 vCPUs, summing to 27 s.", "Its runs, timed or not, include those on the perfect crystal, and the semilocal search for the defect's structures."]}}